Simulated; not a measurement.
{"formula": "Pt4BiP", "space_group": "C2/m", "property": "band gap", "method": {"name": "HSE06, without phonons or spin–orbit coupling, but for the values that name the coupling", "program": "dft", "known_error": "In our tests HSE06 closed several narrow gaps, of up to 0.3 eV, and an optical one of 0.75 eV. A zero can also be false where the real crystal has a lower symmetry."}, "values": {"band_gap_eV": 0.0, "band_gap_with_spin_orbit_eV": 0.0}, "structure": {"cell": {"a": 10.467, "b": 5.771, "c": 7.654, "beta": 113.67}, "sites": [["Pt", "4g", 0, 0.2434, 0], ["Pt", "4i", 0.2536, 0, 0.247], ["Pt", "8j", 0.1024, 0.2408, 0.4148], ["Bi", "4i", 0.1802, 0, 0.7828], ["P", "4i", 0.4541, 0, 0.2058]], "relaxed_in": "r²SCAN", "starting_structure": "a calculated one from the Alexandria database"}, "ground_state": {"method": "r²SCAN", "program": "dft", "energy_above_hull_meV_per_atom": 75, "band_gap_eV": 0.0, "band_gap_with_spin_orbit_eV": 0.0, "magnetic_order": "none"}, "notes_on_the_results": {"notes": ["When HSE06 is made self-consistent with spin–orbit coupling, there is still no gap."]}, "run_times": {"this_property": ["HSE06 single point with band energies (12 atoms, 75 k-points, bands at 15 k-points): 69 s on 16 vCPUs (Intel Xeon).", "r²SCAN+SOC single point with band energies (12 atoms, 144 k-points, with a search for the band edges over many further k-points): 23 s on 16 vCPUs (AMD EPYC).", "HSE06+SOC single point with band energies (12 atoms, 75 k-points, bands at 4 k-points): 5.3 min on 32 vCPUs (Intel Xeon).", "Together these used 3.2 vCPU-hours."]}}